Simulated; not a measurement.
{"property": "hyperfine couplings of a paramagnetic defect, as ESR and ENDOR would see them", "host": "monoclinic ZrO₂", "formula": "ZrO2", "defect": "Si on a site of Zr next to an interstitial O", "symbol": "Si_Zr–O_i", "charge": 1, "spin_S": "1/2", "method": "Every coupling is calculated by DFT, and not measured, in the plane-wave PAW program VASP 6.6.1 (a patched build), with the tensors as in Szász, Hornos, Marsman and Gali (Phys. Rev. B 88, 075202). Each is under its method's name: the screened hybrid HSE06; DD-PBE0, an unscreened hybrid with a share of 1/ε∞ = 0.206 of exact exchange (with ε∞ from r²SCAN in our DFT code); the meta-GGA r²SCAN; or the GGA PBEsol. With less exact exchange a trapped carrier tends to spread further. The cell has 144 sites, on r²SCAN's lattice from our DFT code, with the Γ point alone, a cutoff of 400 eV and the PAW files O, Si_GW and Zr_sv_GW. The starting structure and the spin came from an earlier search over sites, shapes and spins, in r²SCAN and HSE06 in our DFT code. HSE06 relaxed it at that spin, aiming at forces under 0.05 eV/Å. Each method was then made self-consistent at that one structure and spin, from HSE06's orbitals. The contact term includes VASP's perturbative term for the core's polarisation at O, which VASP finds with a GGA's potential in every method. It leaves out the frozen core's polarisation at Si and Zr. The calculation is scalar-relativistic, with no spin–orbit coupling, and so has no g shift and no orbital term. It has no vibrations either. Nuclear spins, moments and abundances are from EasySpin's table, after Stone (IAEA INDC(NDS)-0658 and 0650).", "lab_check": "For nuclei other than transition-metal guests' own, the method passed its check against 73 measured couplings of 45 centres: HSE06's median error in a coupling's size was 7%, with 65 within 30%. DD-PBE0's was 7%, r²SCAN's 10% and PBEsol's 19%. HSE06's median error in 16 measured quadrupole couplings' sizes was 8%, and 58 of 71 centres had the point group of their source's model. Signs weren't checked, and many of the measured values were read from abstracts or from others' tables. Another 8 measured centres have no finished calculation.", "known_error": "In tests in HSE06 on a few centres, the largest coupling of the atom with the most spin changed by up to 7% in a cell twice as large (5 centres, in SiC, AlN, Si₃N₄ and HfO₂), by up to 3% with a higher cutoff and finer grids (9 centres), and by under 1% when relaxed further (10). In the first two of those tests, weaker couplings changed by up to 11% and 6%. All of those were at the Γ point. For five more centres in smaller cells of InGaZnO₄, In₂O₃ and ZnO, three of them at a mean-value point, the higher cutoff and finer grids changed none by over 4%. In narrower gaps the spin reaches further, and the errors are larger: for Se⁺ in Si, in PBEsol, 512 sites on a mesh changed the nearest Si's coupling by about 20%, and a weaker one by over a factor of two. Each PAW file was tested on a few small radicals or free ions, against all-electron X2C in PySCF in the same functional, with the coupling's operator by our own code. Each isotope below has VASP's error in a for the worst test with s-like spin, and for the worst with pure p or d spin, whose a comes from polarisation alone, where there was such a test. Those errors are percentages of the all-electron HSE06 value, and a positive one lies on the side away from zero. With p or d spin, much of r²SCAN's and PBEsol's difference from HSE06 in a is this error in the core's treatment, so b and the atoms' spins compare the functionals more fairly. The field gradients weren't tested in that way. Quadrupole couplings of B, Zn, Ga, Ge and In may be somewhat off. Searching 61 defects again, with three times the random moves, found a lower state at 7 of their 183 stable charges (4%).", "definitions": "Couplings are for H = S·A·I, with the state's whole spin S, and include the sign of the isotope's magnetic moment. The isotropic part a is the contact term. The axial part b is half of the dipolar principal value of largest size, so an axial tensor has a + 2b along its axis and a − b across it. At g = 2, 28.0 MHz splits a line by 1 mT. Vzz is the electric field gradient's principal value of largest size, and η is |Vxx − Vyy|/|Vzz|. In the methods other than HSE06, b and Vzz are from the principal values whose axes lie nearest to HSE06's. An atom's spin is the net spin, in electrons, of all the space that is nearer to it than to any other atom, so a vacancy's is shared among its neighbours. The parts by angular momentum are those within its PAW sphere, which misses much of a diffuse orbital and can take in some of a neighbour's. Places are in Å from the defect's middle. They and the axes are in the Cartesian frame of the primitive cell below. A small v is a vacancy.", "notes": ["A small a of Zr is rough, and wasn't used in finding the point group. The couplings were calculated with VASP's fine grid doubled. "], "structure_in_HSE06": {"in_words": "One Si lies 0.65 Å from a 7-fold site of Zr, with 6 O at 1.73 to 1.87 Å. One O lies 0.95 Å from a 3-fold site of O, with 1 O at 1.32 Å, 1 Si at 1.85 Å and 1 Zr at 2.71 Å. Those two atoms are 1.85 Å apart.", "atoms_as_element_x_y_z_spin": ["O -0.51 -0.53 0.56 0.52", "Si 0.51 0.53 -0.56 -0.01", "O -0.57 -1.79 0.20 0.35", "O 1.46 1.66 -1.45 0.00", "O -1.05 1.40 -0.58 0.07", "O -0.23 -0.34 -1.98 0.00", "O 1.15 1.30 0.95 0.01", "O 1.81 -0.76 -0.89 0.00", "O 1.61 -1.22 1.79 0.02", "Zr 0.02 -2.18 2.65 0.00", "O -1.23 -0.67 3.26 0.01", "Zr -2.64 -2.64 0.30 0.00"]}, "spin_on_all_atoms_by_element": {"HSE06": {"O": 1.01, "Si": -0.01, "Zr": 0.0}, "DD-PBE0": {"O": 1.01, "Si": -0.01, "Zr": 0.0}, "r²SCAN": {"O": 1.01, "Si": -0.01, "Zr": 0.0}, "PBEsol": {"O": 1.0, "Si": -0.01, "Zr": 0.0}}, "isotopes": {"¹⁷O": {"I": "5/2", "γ/2π_MHz/T": -5.774, "Q_barn": -0.0256, "natural_abundance_percent": 0.038, "tests_on_radicals": {"with s-like spin": {"all_electron_a_in_HSE06_MHz": -275, "VASP's_error_percent": {"HSE06": 3, "r²SCAN": 15, "PBEsol": 6}}, "with pure p spin": {"all_electron_a_in_HSE06_MHz": -58.8, "VASP's_error_percent": {"HSE06": 5, "r²SCAN": 69, "PBEsol": 19}}, "VASP's_error_in_b_in_HSE06_percent": 2}}, "²⁹Si": {"I": "1/2", "γ/2π_MHz/T": -8.465, "natural_abundance_percent": 4.6832, "tests_on_radicals": {"with s-like spin": {"all_electron_a_in_HSE06_MHz": -416, "VASP's_error_percent": {"HSE06": 1, "r²SCAN": -5, "PBEsol": 2}}, "with pure p spin": {"all_electron_a_in_HSE06_MHz": -145, "VASP's_error_percent": {"HSE06": 3, "r²SCAN": -15, "PBEsol": 8}}, "VASP's_error_in_b_in_HSE06_percent": -1}}, "⁹¹Zr": {"I": "5/2", "γ/2π_MHz/T": -3.975, "Q_barn": -0.176, "natural_abundance_percent": 11.22, "tests_on_radicals": {"with pure d spin": {"all_electron_a_in_HSE06_MHz": 241, "VASP's_error_percent": {"HSE06": 16, "r²SCAN": 58}}, "with s-like spin": {"all_electron_a_in_HSE06_MHz": -255, "VASP's_error_percent": {"HSE06": -12, "r²SCAN": -9, "PBEsol": -10}}, "VASP's_error_in_b_in_HSE06_percent": 0}}}, "about_the_shells": "No symmetry was imposed on the runs. The approximate point group has those of the crystal's operations that keep the nearby atoms within 0.07 Å (0.2 Å in a flexible network, if its bonds match), and the main spins and their couplings within 15%, in HSE06 or on a mesh if one was run. Spins and tensors are averaged over it, since the supercell and its k-point often have less symmetry than the defect. Where they split like nuclei by more than that, the group found is too low. A shell is the nuclei of one element that lie about as far from the defect's middle and whose principal values match within about 5% of the largest, by symmetry or by chance. Its values are their mean, and its place, neighbours and axis are those of one of them. Only the defect's own atoms, those with the most spin and the most strongly coupled are given, and none that lies nearly as close to the defect's image in the next cell. The values are for one frozen structure, whose spin can be gathered on fewer atoms than ESR finds. A real centre that hops or tunnels between like distortions shows their average, and one on another of the host's sites may differ.", "approximate_point_group": "C1", "shells": [{"nucleus": "¹⁷O", "count": 1, "role": "the defect's own and the one with the most spin in HSE06", "place_Å": "-0.51 -0.53 0.56", "neighbours": "1 O at 1.32 Å, 1 Si at 1.85 Å and 1 Zr at 2.71 Å", "spin_on_each_atom": {"HSE06": 0.524, "DD-PBE0": 0.514, "r²SCAN": 0.486, "PBEsol": 0.446}, "spin_in_its_sphere_in_HSE06": {"s": 0.009, "p": 0.457}, "isotropic_a_MHz": {"HSE06": -48.1, "DD-PBE0": -42.5, "r²SCAN": -69.3, "PBEsol": -22.0}, "core's_part_of_a_in_HSE06_MHz": 80.4, "axial_b_MHz": {"HSE06": -95.9, "DD-PBE0": -93.9, "r²SCAN": -89.4, "PBEsol": -79.7}, "principal_values_in_HSE06_MHz": [-240, 49.4, 46.1], "axis_of_b_in_HSE06": "0.72 -0.26 0.64", "quadrupole_coupling_eQVzz/h_MHz": {"HSE06": 12.2, "DD-PBE0": 12.1, "r²SCAN": 11.6, "PBEsol": 10.6}, "η_in_HSE06": 0.99}, {"nucleus": "²⁹Si", "count": 1, "role": "the defect's own", "place_Å": "0.51 0.53 -0.56", "from_the_nearest_atom_with_the_most_spin_Å": 1.85, "neighbours": "6 O at 1.73 to 1.87 Å", "spin_on_each_atom": {"HSE06": -0.007, "DD-PBE0": -0.006, "r²SCAN": -0.007, "PBEsol": -0.005}, "spin_in_its_sphere_in_HSE06": {"s": -0.002, "p": -0.004, "d": -0.002}, "isotropic_a_MHz": {"HSE06": 15.9, "DD-PBE0": 15.7, "r²SCAN": 18.6, "PBEsol": 16.1}, "axial_b_MHz": {"HSE06": -0.44, "DD-PBE0": -0.45, "r²SCAN": -0.26, "PBEsol": -0.41}, "principal_values_in_HSE06_MHz": [16.5, 16.2, 15.1], "axis_of_b_in_HSE06": "0.60 0.63 -0.49"}, {"nucleus": "¹⁷O", "count": 1, "place_Å": "-0.57 -1.79 0.20", "from_the_nearest_atom_with_the_most_spin_Å": 1.32, "neighbours": "1 O at 1.32 Å and 2 Zr at 2.24 to 2.55 Å", "spin_on_each_atom": {"HSE06": 0.352, "DD-PBE0": 0.35, "r²SCAN": 0.332, "PBEsol": 0.318}, "spin_in_its_sphere_in_HSE06": {"s": 0.006, "p": 0.289}, "isotropic_a_MHz": {"HSE06": -29.2, "DD-PBE0": -25.5, "r²SCAN": -41.8, "PBEsol": -11.8}, "core's_part_of_a_in_HSE06_MHz": 51.1, "axial_b_MHz": {"HSE06": -63.5, "DD-PBE0": -62.6, "r²SCAN": -59.4, "PBEsol": -54.2}, "principal_values_in_HSE06_MHz": [-156, 36.7, 32.0], "axis_of_b_in_HSE06": "0.69 -0.27 0.67", "quadrupole_coupling_eQVzz/h_MHz": {"HSE06": -15.0, "DD-PBE0": -14.9, "r²SCAN": -15.0, "PBEsol": -14.2}, "η_in_HSE06": 0.81}, {"nucleus": "¹⁷O", "count": 1, "place_Å": "-1.05 1.40 -0.58", "from_the_nearest_atom_with_the_most_spin_Å": 2.3, "neighbours": "1 Si at 1.78 Å and 2 Zr at 2.10 to 2.22 Å", "spin_on_each_atom": {"HSE06": 0.074, "DD-PBE0": 0.079, "r²SCAN": 0.101, "PBEsol": 0.113}, "spin_in_its_sphere_in_HSE06": {"s": 0.002, "p": 0.065}, "isotropic_a_MHz": {"HSE06": -14.3, "DD-PBE0": -13.7, "r²SCAN": -19.2, "PBEsol": -11.3}, "core's_part_of_a_in_HSE06_MHz": 10.8, "axial_b_MHz": {"HSE06": -13.0, "DD-PBE0": -13.8, "r²SCAN": -17.0, "PBEsol": -18.0}, "principal_values_in_HSE06_MHz": [-40.3, -1.32, -1.22], "axis_of_b_in_HSE06": "0.08 0.85 -0.53", "quadrupole_coupling_eQVzz/h_MHz": {"HSE06": -3.14, "DD-PBE0": -3.05, "r²SCAN": -2.74, "PBEsol": -2.52}, "η_in_HSE06": 0.14}, {"nucleus": "⁹¹Zr", "count": 1, "place_Å": "-2.64 -2.64 0.30", "from_the_nearest_atom_with_the_most_spin_Å": 3.01, "neighbours": "7 O at 2.06 to 2.25 Å", "spin_on_each_atom": {"HSE06": 0.002, "DD-PBE0": 0.002, "r²SCAN": 0.001, "PBEsol": 0.003}, "spin_in_its_sphere_in_HSE06": {"s": 0.001, "p": 0.001, "d": -0.001}, "isotropic_a_MHz": {"HSE06": -6.77, "DD-PBE0": -6.89, "r²SCAN": -5.88, "PBEsol": -6.46}, "axial_b_MHz": {"HSE06": -2.1, "DD-PBE0": -2.12, "r²SCAN": -2.06, "PBEsol": -2.13}, "principal_values_in_HSE06_MHz": [-11.0, -4.86, -4.48], "axis_of_b_in_HSE06": "0.88 0.42 -0.22", "quadrupole_coupling_eQVzz/h_MHz": {"HSE06": -25.3, "DD-PBE0": -25.1, "r²SCAN": -23.9, "PBEsol": -22.6}, "η_in_HSE06": 0.95}, {"nucleus": "¹⁷O", "count": 1, "place_Å": "1.06 -3.71 1.32", "from_the_nearest_atom_with_the_most_spin_Å": 3.62, "neighbours": "4 Zr at 2.13 to 2.27 Å", "spin_on_each_atom": {"HSE06": 0.016, "DD-PBE0": 0.017, "r²SCAN": 0.021, "PBEsol": 0.025}, "spin_in_its_sphere_in_HSE06": {"s": 0.001, "p": 0.014}, "isotropic_a_MHz": {"HSE06": -4.39, "DD-PBE0": -4.31, "r²SCAN": -5.81, "PBEsol": -4.03}, "core's_part_of_a_in_HSE06_MHz": 2.29, "axial_b_MHz": {"HSE06": -2.95, "DD-PBE0": -3.11, "r²SCAN": -3.76, "PBEsol": -4.2}, "principal_values_in_HSE06_MHz": [-10.3, -1.46, -1.41], "axis_of_b_in_HSE06": "-0.59 0.69 -0.41", "quadrupole_coupling_eQVzz/h_MHz": {"HSE06": -0.77, "DD-PBE0": -0.77, "r²SCAN": -0.81, "PBEsol": -0.8}, "η_in_HSE06": 0.52}, {"nucleus": "¹⁷O", "count": 1, "place_Å": "1.61 -1.22 1.79", "from_the_nearest_atom_with_the_most_spin_Å": 2.54, "neighbours": "3 Zr at 2.05 to 2.12 Å", "spin_on_each_atom": {"HSE06": 0.015, "DD-PBE0": 0.017, "r²SCAN": 0.022, "PBEsol": 0.026}, "spin_in_its_sphere_in_HSE06": {"p": 0.014}, "isotropic_a_MHz": {"HSE06": -1.86, "DD-PBE0": -1.87, "r²SCAN": -3.4, "PBEsol": -2.14}, "core's_part_of_a_in_HSE06_MHz": 2.25, "axial_b_MHz": {"HSE06": -3.16, "DD-PBE0": -3.29, "r²SCAN": -4.05, "PBEsol": -4.29}, "principal_values_in_HSE06_MHz": [-8.19, 1.57, 1.04], "axis_of_b_in_HSE06": "0.79 -0.57 0.24", "quadrupole_coupling_eQVzz/h_MHz": {"HSE06": 2.37, "DD-PBE0": 2.31, "r²SCAN": 2.21, "PBEsol": 2.0}, "η_in_HSE06": 0.18}, {"nucleus": "⁹¹Zr", "count": 1, "place_Å": "0.02 -2.18 2.65", "from_the_nearest_atom_with_the_most_spin_Å": 2.71, "neighbours": "8 O at 2.04 to 2.71 Å", "spin_on_each_atom": {"HSE06": -0.003, "DD-PBE0": -0.003, "r²SCAN": -0.003, "PBEsol": 0.0}, "spin_in_its_sphere_in_HSE06": {"s": -0.001, "d": -0.003}, "isotropic_a_MHz": {"HSE06": 2.93, "DD-PBE0": 2.57, "r²SCAN": 2.35, "PBEsol": 1.4}, "axial_b_MHz": {"HSE06": 0.27, "DD-PBE0": 0.28, "r²SCAN": 0.31, "PBEsol": 0.39}, "principal_values_in_HSE06_MHz": [3.47, 2.83, 2.49], "axis_of_b_in_HSE06": "-0.03 0.99 -0.14", "quadrupole_coupling_eQVzz/h_MHz": {"HSE06": -59.5, "DD-PBE0": -59.3, "r²SCAN": -58.3, "PBEsol": -57.2}, "η_in_HSE06": 0.36}], "agreement_between_methods": {"about": "Each is against HSE06. The overlap is 1 − Σ|s − s′|/Σ(|s| + |s′|) over all atoms, and is 1 where their spins are the same. The counts and the mean are over the shells above that have a principal value of 5 MHz or more in HSE06, and the mean is of the changes' sizes, in the principal value whose axis lies nearest to that of HSE06's largest. DD-PBE0 has nearly HSE06's share of exact exchange in this host, so their agreement is little test.", "DD-PBE0": {"overlap_of_the_atoms'_spins": 0.99, "shells_with_the_same_sign_of_a": "7 of 7", "same_strongest_shell": true, "mean_change_in_the_largest_principal_value_percent": 3}, "r²SCAN": {"overlap_of_the_atoms'_spins": 0.94, "shells_with_the_same_sign_of_a": "7 of 7", "same_strongest_shell": true, "mean_change_in_the_largest_principal_value_percent": 19}, "PBEsol": {"overlap_of_the_atoms'_spins": 0.89, "shells_with_the_same_sign_of_a": "7 of 7", "same_strongest_shell": true, "mean_change_in_the_largest_principal_value_percent": 17}}, "host_crystal": {"space_group": "P2_1/c", "primitive_cell_Å": ["5.1534 0.0000 -0.0098", "0.0000 5.2249 0.0000", "-0.8617 0.0000 5.2606"], "supercell_matrix": [[-1, -2, -1], [1, -2, 1], [-2, 1, 1]], "nearest_image_Å": 12.5}, "run_times": ["a rough start in PBEsol or PBEsol+U, an HSE06 relaxation, and the couplings in HSE06 and then in the three other methods, in VASP (145 atoms): 14,986 s on 16 vCPUs (Intel Xeon)."]}